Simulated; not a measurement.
{"formula": "C13H9CdNO4", "space_group": "C2/c", "property": "effective masses", "method": {"name": "r²SCAN+rVV10 without spin–orbit coupling or phonons, as the bare bands' conductivity masses, averaged over each edge's carriers at 300 K", "program": "The DFT code and BoltzTraP2 26.3.1"}, "notes": ["A carrier's mass is the harmonic mean over directions.", "The distance to the next band is the least at one k-point, among the states within 0.1 eV of the edge.", "A density-of-states mass gives the effective density of states at 300 K, and can lie under the conductivity mass where a band isn't parabolic.", "Coordinates of k are in the reciprocal axes of the conventional cell.", "The remaining notes are on the crystal's structure and ground state.", "The gap in r²SCAN+rVV10 is typically 20 to 30% too narrow, by our tests."], "caution": "Some of these results are doubtful; see the notes after them.", "values": {"electron_mass_mₑ": 13, "electron_masses_by_direction_mₑ": {"at 19° from a": 10, "along b": 12, "at 19° from the normal to the ab plane": 23}, "electron_density_of_states_mass_mₑ": 10, "effective_density_of_conduction_states_at_300_K_per_cm3": 7.9e+20, "conduction_bottom_at": "zone-boundary point k = (1, 0, 0)", "distance_to_the_next_conduction_band_eV": 0.0, "hole_mass_mₑ": 15, "hole_masses_by_direction_mₑ": {"at 7° from c": 9.9, "along b": 18, "at 7° from the normal to the bc plane": 26}, "hole_density_of_states_mass_mₑ": 10, "effective_density_of_valence_states_at_300_K_per_cm3": 8e+20, "valence_top_at": "Γ", "distance_to_the_next_valence_band_eV": 0.0}, "structure": {"cell": {"a": 16.507, "b": 10.045, "c": 7.726, "beta": 108.61}, "sites": [["N", "4e", 0, 0.2083, 0.25], ["H", "4e", 0, 0.5928, 0.25], ["H", "8f", 0.0896, 0.2171, 0.1151], ["H", "8f", 0.0954, 0.4641, 0.1147], ["H", "8f", 0.189, 0.3706, 0.7092], ["H", "8f", 0.2063, 0.0168, 0.4168], ["Cd", "4e", 0, 0.9804, 0.25], ["C", "4e", 0, 0.4847, 0.25], ["C", "8f", 0.0504, 0.2761, 0.1752], ["C", "8f", 0.0531, 0.4139, 0.1754], ["C", "8f", 0.1239, 0.125, 0.631], ["C", "8f", 0.1911, 0.1882, 0.5679], ["C", "8f", 0.2159, 0.3193, 0.6169], ["C", "8f", 0.2259, 0.1188, 0.4519], ["O", "8f", 0.0943, 0.012, 0.565], ["O", "8f", 0.0973, 0.1841, 0.746]], "relaxed_in": "r²SCAN+rVV10", "starting_structure": "a measured one from the Crystallography Open Database"}, "ground_state": {"method": "r²SCAN+rVV10", "program": "dft", "energy_above_hull_meV_per_atom": 181, "magnetic_order": "none"}, "notes_on_the_results": {"notes": ["HSE06 puts the valence top at zone-boundary point k = (1, 0, 0), so the holes' masses may differ from these.", "The remaining notes are on the crystal's structure and ground state.", "Its volume ends 6% smaller than in the measured structure from which it began."], "on_the_method": {"known_error": "We have no test on bands as narrow as its electrons' and holes', whose masses depend strongly on the functional, and whose real carriers often hop as small polarons."}}, "run_times": {"this_property": ["r²SCAN+rVV10 single point with band energies, 5 runs (56 atoms, 24 k-points): from 17 s (bands at 32 k-points) to 70 s (bands at 320 k-points) on 16 vCPUs (AMD EPYC), summing to 3.5 min.", "BoltzTraP2, band interpolation and Boltzmann transport (56 atoms, 11 bands, 272 irreducible k-points): 3 s on 4 vCPUs (AMD EPYC).", "Together these used 56 vCPU-minutes."]}}